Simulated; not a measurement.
{"material": "Sc on β-Ga₂O₃(001)", "family": "contacts to zinc oxide and gallium oxide", "design": {"semiconductor": "beta-Ga2O3", "face": "(001)", "contact": "Sc"}, "method": "Our DFT code. The contact is strained by up to 7% to fit the semiconductor's face, in up to eight orientations. For each, the learned potential PET-MAD searches where the two crystals end and how their outer atoms lie. Cells are ranked by its interface energy plus its energy for straining 1 nm of the contact. The lowest four, of those within 0.4 J/m² of the lowest, are relaxed in r²SCAN with PAW at 480 eV. Each alternates semiconductor and contact, with no vacuum and two interfaces, which are searched separately. Unless the face is polar, its barrier is the mean of the two. The electrostatic potential in the semiconductor's middle places the bulk's HSE06 band edges against r²SCAN's Fermi level, and the result is the mean over the cells. A cell's k-mesh is shifted to leave out the zone's centre and its other high-symmetry points, so that r²SCAN's narrow gap holds the Fermi level back less. VASP supplied the edges' small steps from the k-mesh to the true extrema, and the valence edge's rise by spin–orbit coupling.", "check_against_measurements": {"summary": "This method failed its comparison with measurements on such contacts. Against published electron barriers of 28 contacts on ZnO and β-Ga₂O₃, it was 0.57 eV off (root mean square), and 0.28 eV too low on average. The difference between two contacts was 0.75 eV off, which is worse than the 0.25 eV of predicting none, as it makes barriers vary with the metal far more than measured ones do. Compounds and interface energies are unchecked. That comparison came before the search was made to favour stoichiometric faces, and a rerun of most of its cases was still worse than predicting none. The calculated gaps of ZnO and β-Ga₂O₃ are only 2.50 and 4.19 eV, against a measured 3.35 (as quoted in Allen's thesis, University of Canterbury, 2008) and 4.88 (as quoted by Mock et al., Physical Review B 96, 245205, 2017), so hole barriers are probably too low. So these values are this method's, and aren't known to be a real contact's.", "properties": {}}, "no_result": "2 of its 2 cells gave no result, as their electrons didn't reach self-consistency, their distances or energies were impossible, or their runs were lost.", "run_times": ["structure search with the learned potential PET-MAD, 5 runs (109 to 225 atoms): 653 to 1,196 s each on 16 vCPUs (AMD EPYC, Intel Xeon).", "r²SCAN relaxation in our DFT code, 2 runs (109 to 112 atoms): 296 to 1,155 s each on 16 vCPUs (Intel Xeon).", "r²SCAN single point in our DFT code (109 atoms): 174 s on 16 vCPUs (AMD EPYC).", "r²SCAN single point in our DFT code (112 atoms): 75 s on 16 vCPUs (AMD EPYC)."]}